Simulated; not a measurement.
{"formula": "SrLaCuTeSe2", "space_group": "Cmcm", "property": "Bader charges", "method": {"name": "r²SCAN+rVV10, with Bader's analysis of the density", "program": "our DFT code", "known_error": "In our tests on over 100 crystals, our DFT code's and VASP's mean charges of an element differed by 0.01 e in the median, and by about 0.3 e at most, in perchlorates, where our DFT code's match a calculation with all the electrons."}, "notes": ["A Bader charge is not an oxidation state: in a salt it's usually smaller, and in an alloy it also counts how the atoms share the space.", "Our own script averages the atoms' charges, and gives any maximum of the density on a bond between two like atoms of a non-metal or metalloid to those atoms.", "The values leave out spin–orbit coupling.", "The remaining notes are on the crystal's structure and ground state.", "r²SCAN+rVV10 puts Cu's and Ag's filled d levels too high, so such a compound's gap is typically 0.6 to 1.1 eV too narrow, and can close."], "values": {"mean_charges_e": {"Sr": 1.52, "La": 1.79, "Cu": 0.2, "Te": -1.08, "Se": -1.21}, "mean_basin_volumes_Å3": {"Sr": 20.4, "La": 22.0, "Cu": 15.6, "Te": 41.2, "Se": 36.6}}, "structure": {"cell": {"a": 4.245, "b": 13.887, "c": 11.706}, "sites": [["Sr", "4c", 0, 0.2266, 0.25], ["La", "4a", 0, 0, 0], ["Cu", "4c", 0, 0.5255, 0.25], ["Te", "4c", 0, 0.9103, 0.25], ["Se", "8f", 0, 0.3655, 0.584]], "relaxed_in": "r²SCAN+rVV10", "starting_structure": "a calculated one from the Open Quantum Materials Database"}, "ground_state": {"method": "r²SCAN+rVV10", "program": "our DFT code", "energy_above_hull_meV_per_atom": 55, "magnetic_order": "none"}, "run_times": {"this_property": ["Our DFT code, r²SCAN+rVV10 single point with Bader charges (12 atoms, 108 k-points): 33 s on 4 vCPUs (AMD EPYC)."]}}